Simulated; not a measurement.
{"formula": "PaNpZr2N4", "space_group": "P2/m", "property": "magnetic ground state among collinear orders", "method": {"name": "r²SCAN", "program": "dft", "known_error": "On compounds of Ce, Yb and the actinides in our tests, it told rightly whether a magnet has a net moment or is an antiferromagnet in 29 of 41, and gave moments to 30 of 43 that have no magnetic order."}, "notes": ["The moments are spins alone, and a site's is that within a sphere whose radius is about 0.4 of its atom's shortest bond.", "A label such as N1 counts that element's sites, in the structure's order.", "The values with spin–orbit coupling rest on a further run, with no atom moved and the spins started along c. All the others leave it out. A small change in an actinide's spin doesn't show that the coupling matters little.", "Few compounds of Pa have been made, so a missing competing phase is likelier than usual.", "A partly filled 5f shell has several states in r²SCAN, and a calculation can end in one that is up to 0.1 eV per atom above the lowest, with another gap and another ranking of the magnetic orders. In our tests, r²SCAN's volumes for metals with moments on uranium, plutonium or americium ran from 6% too small to 15% too large.", "The moments on neptunium are the spins alone, without the orbital moment, which opposes the spin and is usually as large or larger. The real moments on neptunium, and their order, may be quite different, and in many such metals they vanish.", "The fillings of the 5f orbitals in these states weren't compared, so some of the difference between them may not be a coupling of the spins.", "DFT can miss strong correlation in the 5f bands of protactinium and neptunium, so the real states at the Fermi level may be quite different.", "r²SCAN can give a metal moments that are too large, or that the real one lacks, and can choose the wrong order."], "caution": "Some of these results are doubtful; see the notes after them.", "structure": {"cell": {"a": 5.753, "b": 3.339, "c": 5.931, "beta": 108.95}, "sites": [["Pa", "1a", 0, 0, 0], ["Np", "1e", 0.5, 0.5, 0], ["Zr", "1f", 0, 0.5, 0.5], ["Zr", "1g", 0.5, 0, 0.5], ["N", "2m", 0.2366, 0, 0.7269], ["N", "2n", 0.2531, 0.5, 0.2738]], "relaxed_in": "r²SCAN", "starting_structure": "a calculated one from the Alexandria database"}, "values": {"magnetic_order": "antiferromagnetic", "kind_of_order_is_decided_in_this_method": true, "net_moment_μB_per_formula_unit": 0.0, "site_moments_μB": {"Np": [3.02, -3.02], "N1": [0.05, -0.05], "N2": [0.03, -0.03]}, "with_spin_orbit": {"sizes_of_spin_moments_μB": {"Np": 2.72}}, "without_it_on_the_same_k_points": {"sizes_of_spin_moments_μB": {"Np": 3.01}}, "list_of_orders": [{"order": "the ground state's order (spins opposed in none of the Np–Np pairs at 3.34 Å, all at 5.76 Å and all at 5.93 Å)", "energy_meV_per_magnetic_atom": -34}, {"order": "spins opposed in none of the Np–Np pairs at 3.34 Å, all at 5.76 Å and none at 5.93 Å", "energy_meV_per_magnetic_atom": -23}, {"order": "spins opposed in half of the Np–Np pairs at 3.34 Å, all at 5.76 Å and none at 5.93 Å", "energy_meV_per_magnetic_atom": -17.4}, {"order": "spins opposed in none of the Np–Np pairs at 3.34 Å, none at 5.76 Å and all at 5.93 Å", "energy_meV_per_magnetic_atom": -9.3}, {"order": "spins opposed in all of the Np–Np pairs at 3.34 Å, none at 5.76 Å and none at 5.93 Å", "energy_meV_per_magnetic_atom": -4.2}, {"order": "parallel spins", "energy_meV_per_magnetic_atom": 0}]}, "ground_state": {"method": "r²SCAN", "program": "dft", "energy_above_hull_meV_per_atom": 0}, "notes_on_the_results": {"notes": ["By their coarse meshes of k-points, the list's energies can be several meV off.", "Spins are parallel out to 3.34 Å, and opposed in all of the Np–Np pairs at 5.75 Å and in all at 5.93 Å. The spins form alternating (1 0 −1) layers, 4.8 Å apart.", "This is the lowest state found from nine collinear starts. The list's distances and energies, per Np, are from rougher runs with fewer k-points, on the structure relaxed from parallel spins. With the two compared states relaxed and with the full k-points, this state lies 32 meV per Np below parallel spins. The list leaves out further states, from +1.0 up."]}}